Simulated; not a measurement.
{"formula": "Ba3Rh2In3", "space_group": "Cmcm", "property": "relaxed structure and formation energy", "method": {"name": "r²SCAN", "program": "dft", "known_error": "On alloys and other crystals with few anions or none in our tests, it missed measured formation enthalpies by 0.05 eV per atom and volumes by 1.5% on average. Its competing phases and elements may have used any of our builds. Put on one zero, their energies agreed within 0.13 meV per atom in nine of ten, but about one magnetic run in fifty ended in another state."}, "notes": ["A learned potential took the relaxation's first steps, and DFT finished it. No distortion of lower symmetry was looked for, except any that an order of spins or orbitals brings, so the crystal may be unstable against one.", "The hull is built from a list of measured and predicted phases of these elements, in the same method. Most of those were relaxed by a learned potential and then loosely by DFT, which in a few left the potential's cell as it was.", "In our tests the cohesive energies of 22 transition metals missed by 0.4 eV per atom on average, and a compound carries its elements' errors in proportion.", "The states at the Fermi level are averaged over about 0.1 eV.", "A label such as Ba1 counts that element's sites, in the structure's order.", "The formation energy is relative to bcc Ba, fcc Rh and tetragonal In.", "Our list of phases has no other structure of this formula, so none was compared."], "structure": {"cell": {"a": 4.513, "b": 12.562, "c": 17.13}, "sites": [["Ba", "4c", 0, 0.15, 0.25], ["Ba", "8f", 0, 0.4448, 0.1036], ["Rh", "8f", 0, 0.2626, 0.612], ["In", "4c", 0, 0.8514, 0.25], ["In", "8f", 0, 0.1733, 0.0373]], "relaxed_in": "r²SCAN", "before_relaxation": {"source": "a calculated one from the Alexandria database", "space_group": "Cmcm", "cell": {"a": 4.567, "b": 12.495, "c": 17.272}, "sites": [["Ba", "4c", 0, 0.1476, 0.25], ["Ba", "8f", 0, 0.4433, 0.1045], ["Rh", "8f", 0, 0.2653, 0.6117], ["In", "4c", 0, 0.8504, 0.25], ["In", "8f", 0, 0.1698, 0.0368]]}}, "values": {"formation_energy_eV_per_atom": -0.501, "energy_above_hull_meV_per_atom": 25, "cohesive_energy_eV_per_atom": 3.52, "band_gap_eV": 0.0, "states_at_fermi_level_per_eV_per_atom": 0.69, "unenhanced_sommerfeld_coefficient_mJ_per_K2_per_mol_of_atoms": 1.63, "density_g_per_cm3": 6.58, "volume_Å3_per_atom": 30.35, "magnetic_order": "none", "dimensions_of_bonding": 3, "is_polar": false, "nearest_neighbours_Å": {"Rh–In": 2.72, "Ba–In": 3.39, "Ba–Rh": 3.45}, "neighbours": {"Ba1": "5 In (2 at 3.39, 2 at 3.66 and 1 at 3.75 Å), 4 Rh at 3.45 Å and 4 Ba at 4.25 Å", "Ba2": "3 Rh (2 at 3.45 and 1 at 3.68 Å), 7 In at 3.57 to 3.82 Å and 3 Ba (1 at 3.81 and 2 at 4.25 Å)", "Rh": "4 In (2 at 2.72, 1 at 2.76 and 1 at 2.79 Å) and 5 Ba (4 at 3.45 and 1 at 3.68 Å)", "In1": "2 Rh at 2.76 Å (118° apart) and 7 Ba (2 at 3.39, 4 at 3.57 and 1 at 3.75 Å)", "In2": "3 Rh (2 at 2.72 and 1 at 2.79 Å), 2 In at 3.23 Å and 6 Ba at 3.60 to 3.82 Å"}, "lowest_mixture_of_other_formulas": [{"formula": "BaRhIn", "space_group": "P2_1/c", "share_of_atoms": 0.75, "formation_energy_eV_per_atom": -0.508, "structure_is_from": "Alexandria"}, {"formula": "BaIn", "space_group": "Cmcm", "share_of_atoms": 0.25, "formation_energy_eV_per_atom": -0.579, "structure_is_from": "the Materials Project"}], "energy_above_that_mixture_meV_per_atom": 25}, "notes_on_the_results": {"notes": ["The relaxed crystal is itself among the listed phases, one from Alexandria.", "No lower state came from starting with parallel or opposed spins."]}, "run_times": {"relaxation_and_ground_state": ["The learned potential PET-MAD, first guess at the structure, which DFT may not use (16 atoms): 14 s on 4 vCPUs (AMD EPYC).", "r²SCAN single point, 9 runs: from 21 s (16 atoms, 96 k-points, light settings) to 2.6 min (16 atoms, 96 k-points, spin-polarised, light settings) on 4 vCPUs, summing to 11 min.", "r²SCAN single point (32 atoms, 48 k-points, spin-polarised, light settings): 4 s on one H100 GPU.", "r²SCAN relaxation (16 atoms, 96 k-points, 6 steps): 22 s on 16 vCPUs (AMD EPYC).", "r²SCAN single point with band energies (16 atoms, 120 k-points, bands at 112 k-points): 60 s on 4 vCPUs (Intel Xeon 6975P-C).", "Together these used 53 vCPU-minutes and 4 s of an H100."]}}